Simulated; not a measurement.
{"formula": "Co5Ga3", "space_group": "Cmmm", "property": "relaxed structure and formation energy", "method": {"name": "r²SCAN", "program": "dft", "known_error": "On magnetic metals in our tests, it missed measured formation enthalpies by 0.08 eV per atom and volumes by 2% on average. Its competing phases and elements may have used one too. Put on one zero, their energies agreed within 0.13 meV per atom in nine of ten, but about one magnetic run in fifty ended in another state."}, "notes": ["A learned potential took the relaxation's first steps, and DFT finished it. No distortion of lower symmetry was looked for, except any that an order of spins or orbitals brings, so the crystal may be unstable against one.", "The hull is built from a list of measured and predicted phases of these elements, in the same method. Most of those were relaxed by a learned potential and then loosely by DFT, which in a few left the potential's cell as it was.", "In our tests the cohesive energies of 22 transition metals missed by 0.4 eV per atom on average, and a compound carries its elements' errors in proportion.", "The states at the Fermi level are averaged over about 0.1 eV.", "A label such as Co1 counts that element's sites, in the structure's order.", "The formation energy is relative to ferromagnetic fcc Co (lower in r²SCAN than its usual form) and α-Ga.", "Our list of phases has no other structure of this formula, so none was compared.", "r²SCAN puts the magnetic metals Cr, Fe and Co too low in energy beside many of their compounds, so one that has been made can seem unstable, most of all where that element is among its competing phases. In our tests, the formation energies of CoSb, Co₂P, Zr₂Co, HfCo₂, FeGe, FeSi and Cr₃Si lay about 0.1 to 0.2 eV per atom above measured ones, but those of Pt's alloys with Cr or Fe (CrPt₃, FePt, FePt₃ and Fe₃Pt) lay about as far below.", "r²SCAN can give a metal moments that are too large, or that the real one lacks, and can choose the wrong order."], "values": {"formation_energy_eV_per_atom": -0.137, "energy_above_hull_meV_per_atom": 4, "cohesive_energy_eV_per_atom": 4.16, "band_gap_eV": 0.0, "states_at_fermi_level_per_eV_per_atom": 0.27, "unenhanced_sommerfeld_coefficient_mJ_per_K2_per_mol_of_atoms": 0.63, "density_g_per_cm3": 9.03, "volume_Å3_per_atom": 11.57, "magnetic_order": "ferromagnetic", "kind_of_order_is_decided_in_this_method": true, "net_moment_μB_per_formula_unit": 6.06, "dimensions_of_bonding": 3, "is_polar": false, "nearest_neighbours_Å": {"Co–Ga": 2.43, "Co–Co": 2.45}, "neighbours": {"Co1": "8 Co (4 at 2.45 and 4 at 2.47 Å) and 6 Ga (4 at 2.84 and 2 at 2.85 Å)", "Co2": "6 Ga at 2.47 Å and 8 Co (2 at 2.47 and 6 at 2.85 Å)", "Co3": "6 Ga (2 at 2.43, 2 at 2.48 and 2 at 2.51 Å) and 8 Co (2 at 2.45 and 6 at 2.79 to 2.91 Å)", "Ga1": "10 Co (4 at 2.47, 4 at 2.48 and 2 at 2.85 Å) and 4 Ga at 2.87 Å", "Ga2": "10 Co (8 at 2.43 to 2.51 and 2 at 2.84 Å) and 4 Ga (2 at 2.85 and 2 at 2.87 Å)"}, "lowest_mixture_of_other_formulas": [{"formula": "CoGa", "space_group": "Pm-3m", "share_of_atoms": 0.75, "formation_energy_eV_per_atom": -0.189, "structure_is_from": "the Materials Project"}, {"formula": "Co", "share_of_atoms": 0.25}], "energy_above_that_mixture_meV_per_atom": 4}, "structure": {"cell": {"a": 5.695, "b": 8.074, "c": 4.028}, "sites": [["Co", "2a", 0, 0, 0], ["Co", "4e", 0.25, 0.25, 0], ["Co", "4h", 0.2449, 0, 0.5], ["Ga", "2b", 0.5, 0, 0], ["Ga", "4j", 0, 0.2472, 0.5]], "relaxed_in": "r²SCAN", "before_relaxation": {"source": "a calculated one from the Alexandria database", "space_group": "Cmmm", "cell": {"a": 5.746, "b": 8.112, "c": 4.042}, "sites": [["Co", "2a", 0, 0, 0], ["Co", "4e", 0.25, 0.25, 0], ["Co", "4h", 0.2526, 0, 0.5], ["Ga", "2b", 0.5, 0, 0], ["Ga", "4j", 0, 0.2414, 0.5]]}}, "notes_on_the_results": {"notes": ["The relaxed crystal is itself among the listed phases, one built by analogy with a form of Ni₅Ga₃."]}, "run_times": {"relaxation_and_ground_state": ["The learned potential PET-OMat, first guess at the structure, which DFT may not use (8 atoms): 10 s on 4 vCPUs (Intel Xeon).", "r²SCAN single point, 6 runs (8 atoms): from 8 s (480 k-points, spin-polarised, light settings) to 12 s (480 k-points, light settings) on 4 vCPUs (AMD EPYC), summing to 61 s.", "r²SCAN single point, 10 runs (spin-polarised): from 12 s (16 atoms, 256 k-points, light settings) to 61 s (16 atoms, 480 k-points) on 16 vCPUs (AMD EPYC), summing to 3.9 min.", "r²SCAN relaxation, 4 runs (spin-polarised): from 9 s (8 atoms, 448 k-points, 5 steps) to 36 s (16 atoms, 256 k-points, 6 steps) on 16 vCPUs (AMD EPYC), summing to 1.8 min.", "r²SCAN single point, with its SCF unconverged, 2 runs (8 atoms, 480 k-points, spin-polarised, light settings): 1.9 to 2.5 min each on 4 vCPUs (AMD EPYC).", "r²SCAN single point, 6 runs (spin-polarised, light settings): from 51 s (8 atoms, 480 k-points) to 2.6 min (16 atoms, 240 k-points) on 16 vCPUs (AMD EPYC), summing to 9.9 min.", "r²SCAN single point (16 atoms, 256 k-points, spin-polarised, light settings): 3.7 min on 32 vCPUs (AMD EPYC).", "r²SCAN single point with band energies (8 atoms, 864 k-points, bands at 347 k-points, spin-polarised): 21 s on 16 vCPUs (AMD EPYC).", "Together these used 6.6 vCPU-hours."]}}